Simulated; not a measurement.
{"formula": "BaPt2InSn", "space_group": "P2_1/m", "property": "orbital make-up of the electronic states", "method": {"name": "r²SCAN, with Löwdin's projections of the states", "program": "our DFT code", "known_error": "In our tests on 61 crystals, our DFT code and VASP agreed within 0.05 eV on a centre and 1 point on a share nine times in ten, but another choice of orbitals often changes a share by 10 to 60% of itself, and typically moves a centre by 0.1 eV, or by 0.3 for an early metal's d and 0.7 for a metal's p."}, "notes": ["Our DFT code projects the states on free atoms' orbitals, made orthogonal by Löwdin's method, and our own script averages over energy, so counts and shares are approximate.", "A shell's centre is the mean energy of the middle 80% of its filled states, over all its element's atoms, and its marks are the means around their 10% and 90% points. Its count includes its share of the bonds, so a formally empty shell has one too.", "Energies are from the Fermi level, and states are counted down to −12 eV, or −17 for Ba 5p, In 5s, In 5p, Sn 5s and Sn 5p. A shell may have gaps between its marks, so its centre is a mean and needn't be a level. Weight in a distant band can pull a mark far out, and the centre too.", "Densities of states are of both spins, and are converged to about 5%, except beside narrow peaks and in dips. Those at the Fermi level are averaged over about 0.1 eV, so beside a steep edge they take in its tail.", "The rest of the states lies in shells that aren't named, such as most elements' outer s, or in no orbital, as between the atoms. Most metals' empty p shells aren't projected on, so their neighbours' counts and shares take in part of that weight.", "The empty d shell of Ba is projected on for the shares, and not for the counts.", "The d shell of Ba is wide enough to take in part of the neighbours' states, so its weight at the Fermi level can be too high.", "These states are calculated without spin–orbit coupling, which would split Ba 5p, In 5p, Pt 5d and Sn 5p."], "structure": {"cell": {"a": 4.891, "b": 4.713, "c": 10.594, "beta": 92.58}, "sites": [["Ba", "2e", 0.2351, 0.25, 0.2447], ["Pt", "2e", 0.2695, 0.25, 0.633], ["Pt", "2e", 0.8202, 0.25, 0.0034], ["In", "2e", 0.756, 0.25, 0.502], ["Sn", "2e", 0.3058, 0.25, 0.8889]], "relaxed_in": "r²SCAN", "starting_structure": "a calculated one from the Open Quantum Materials Database"}, "values": {"filled_shells": {"Ba 5p": {"electrons_per_atom": 6.0, "centre_eV": -13.53, "lower_mark_eV": -13.7, "upper_mark_eV": -12.7}, "Pt 5d": {"electrons_per_atom": 9.2, "centre_eV": -3.14, "lower_mark_eV": -4.6, "upper_mark_eV": -1.9}, "In 5s": {"electrons_per_atom": 1.3, "centre_eV": -5.48, "lower_mark_eV": -7.8, "upper_mark_eV": -1.3}, "In 5p": {"electrons_per_atom": 2.1, "centre_eV": -3.02, "lower_mark_eV": -7.6, "upper_mark_eV": -0.3}, "Sn 5s": {"electrons_per_atom": 1.5, "centre_eV": -7.67, "lower_mark_eV": -9.3, "upper_mark_eV": -2.0}, "Sn 5p": {"electrons_per_atom": 2.9, "centre_eV": -3.27, "lower_mark_eV": -6.0, "upper_mark_eV": -0.5}}, "states_at_the_fermi_level_per_eV_per_atom": 0.57, "mean_states_per_eV_per_atom_in_ranges_from_the_fermi_level": {"−1.5 to 0 eV": 0.44, "−0.3 to 0 eV": 0.49, "0 to 0.3 eV": 0.58, "0 to 1.5 eV": 0.47}, "shares_at_the_fermi_level_percent": {"In 5p": 26, "Ba 5d": 22, "Sn 5p": 20, "Pt 5d": 19, "Sn 5s": 2, "In 5s": 2, "the rest": 9}, "states_at_the_fermi_level_per_eV_per_atom_of_its_element": {"Ba 5d": 0.61, "Pt 5d": 0.27, "In 5s": 0.053, "In 5p": 0.73, "Sn 5s": 0.068, "Sn 5p": 0.56}}, "ground_state": {"method": "r²SCAN", "program": "our DFT code", "energy_above_hull_meV_per_atom": 0, "magnetic_order": "none"}, "notes_on_the_results": {"notes": ["Within 1.5 eV of the Fermi level the density of states, per eV and atom and averaged over about 0.1 eV, is highest (0.58) at +0.15 eV. Within 1.5 eV of the Fermi level it is lowest (0.36) at the upper end of that range."]}, "run_times": {"this_property": ["Our DFT code, r²SCAN single point with density of states, 2 runs (10 atoms, 224 k-points, 1,372-point k-mesh for the density of states): 49 to 55 s each on 16 vCPUs (AMD EPYC).", "Of these, the runs added for the analysis of the shells (methods run: r²SCAN) used 13 vCPU-minutes.", "Of these, the runs added for the analysis of the Fermi level (methods run: r²SCAN) used 15 vCPU-minutes.", "A calculation may also rest on runs that weren't added for it."]}}